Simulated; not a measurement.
{"formula": "Na3Pu2F8", "space_group": "Cmmm", "property": "electric field gradients and quadrupole couplings", "method": {"name": "r²SCAN+U (U = 1 eV on Pu)", "program": "dft", "known_error": "In our tests on 74 crystals, none a known magnet or with a U, 83 quadrupole couplings lay typically 10% from the measured ones, but small ones can be far off, and in four salts with nearly degenerate d orbitals Fe's Mössbauer splittings were mostly 1.6 to 3 times too large."}, "notes": ["The gradients are for atoms at rest. Vzz is the tensor's principal value of largest size. A coupling is the size of eQVzz/h, for the isotope's tabulated quadrupole moment Q (Stone, IAEA, INDC(NDS)-0833, 2021). A site's number counts its element's sites in the structure's order.", "Spin–orbit coupling is left out, which can move the gradients at and beside Pu. In our tests it moved some heavy elements' by next to nothing, and Bi's in Bi₂Se₃ by over half.", "The gradients are those of the magnetic state, whose order, uneven filling of the orbitals or slight distortion can give a site a gradient or an asymmetry that the structure's symmetry forbids. Where it makes a site's atoms differ, the largest is given. An NQR line leaves out the hyperfine field of that order, which would split it.", "The remaining notes are on the crystal's structure and ground state.", "The ground state's moments on plutonium are the spins alone, without the orbital moments that spin–orbit coupling brings. The real moments on plutonium, and their order, may be quite different, and in many such metals they vanish.", "r²SCAN+U can choose the wrong magnetic order, or give one to a crystal that really has none."], "caution": "Some of these results are doubtful; see the notes after them.", "values": {"sites": {"Na1": {"Vzz_1e21_V_per_m2": -0.41, "asymmetry": 0.87, "Vzz_axis": "along a", "isotope": "23Na", "quadrupole_coupling_size_MHz": 1.03, "highest_NQR_line_MHz": 0.578}, "Na2": {"Vzz_1e21_V_per_m2": -0.35, "asymmetry": 0.21, "Vzz_axis": "along b", "isotope": "23Na", "quadrupole_coupling_size_MHz": 0.882, "highest_NQR_line_MHz": 0.444}, "Pu": {"Vzz_1e21_V_per_m2": null}, "F1": {"Vzz_1e21_V_per_m2": -3.06, "asymmetry": 0.17}, "F2": {"Vzz_1e21_V_per_m2": 1.83, "asymmetry": 0.89}, "F3": {"Vzz_1e21_V_per_m2": -2.2, "asymmetry": 0.55}}}, "structure": {"cell": {"a": 7.999, "b": 11.516, "c": 3.952}, "sites": [["Na", "2a", 0, 0, 0], ["Na", "4h", 0.2733, 0, 0.5], ["Pu", "4i", 0, 0.2631, 0], ["F", "4j", 0, 0.1249, 0.5], ["F", "4j", 0, 0.3787, 0.5], ["F", "8p", 0.2385, 0.1234, 0]], "relaxed_in": "r²SCAN+U (U = 1 eV on Pu)", "starting_structure": "a calculated one from the Alexandria database"}, "ground_state": {"method": "r²SCAN+U", "program": "dft", "energy_above_hull_meV_per_atom": 72, "magnetic_order": "ferromagnetic", "kind_of_order_is_decided_in_this_method": false}, "notes_on_the_results": {"notes": ["In 10²¹ V/m², Vzz comes out as +6.15 (asymmetry 0.40) at Pu. That isn't given as a value, since the f shell may be partly filled, and this calculation can't be relied on for which of its orbitals are filled.", "At F1, F2 and F3, a coarser mesh of k-points may change the gradient by up to a quarter, or by 0.04 × 10²¹ V/m² where it is small.", "Where the asymmetry is near 1, Vzz's sign and axis say little.", "The remaining notes are on the crystal's structure and ground state.", "The lowest calculated mixture of competing phases rests on the fitted energy of Pu, with which that metal's compounds can be off by 1 eV for each of its atoms. Alloys and other metal-rich compounds of Pu are left out in r²SCAN+U, and one of them might lower the mixture.", "The magnetic order is undecided, since the lowest states are too close to rank with confidence.", "The electrons with a U may settle in several states, and this is the lowest that a search found in this cell.", "The crystal comes out as a metal with its U, which suits insulators: a U favours moments, and an order of charges or orbitals that would open a gap can be missed."]}, "run_times": {"this_property": ["r²SCAN+U single point with electric field gradients, 2 runs (13 atoms, spin-polarised): 42 s (1,024 k-points) and 71 s (540 k-points) on 16 vCPUs."]}}